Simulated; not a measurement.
{"material": "amorphous Ti₆₈Nb₃₂ oxide", "family": "optical oxide films and glasses", "design": {"base": "Ti", "second": "Nb", "second_percent": 32, "third": null, "third_percent": 0, "fourth": null, "fourth_percent": 0}, "nominal_atomic_percent": {"Nb": 10.13, "O": 68.35, "Ti": 21.52}, "method": "One cell of this glass, which learned potentials quenched from the melt and DFT then relaxed. One cell's values scatter about the glass's. Springs kept the hot anions from pairing. So fast a quench leaves more disorder than a real glass has, and the composition may really crystallise or unmix. VASP then calculated the cells in r²SCAN+rVV10 at one k-point, without spin. A cell counts as relaxed if no force is over 0.15 eV/Å. A learned potential proposes how the ions follow a strain or a field, and directions in which it slides are pinned. That can leave one cell's modulus a fifth too high. The moduli are Voigt's averages, an upper bound. Neighbours are counted within 1.32 times the cation's usual distance to its three nearest anions, and their means are over the cations. The mean bond length averages each kind of bond's median. The formation energy is from the elements' crystals and molecules, whose runs had their own cutoff and k-meshes, with no correction. The electrons' responses are plain r²SCAN's. The spectrum is of independent electrons on a finer mesh, with the empty bands raised by HSE06's shift. Tauc's line is fitted where α is 30,000 to 200,000 per cm, and no gap is given where it ends well below the cells' lowest transitions. The index is at 633 nm, from ε∞ in a finite field, with that spectrum's dispersion.", "check_against_measurements": {"summary": "Against measurements on dense films and bulk glasses of oxides and oxynitrides, this method's mean error, and its root-mean-square error in a change, were: density 1% low and 5% (45 cases); Young's modulus 18% low and 21% (29 cases); index 1% high and 3% (34 cases); dielectric constant κ 3% low and 37% (76 cases); Tauc gap 13% low and 23% (31 cases, and 1 with no value). Over amorphous materials of all sorts, they were 1% high and 2% for 50 bond lengths, and 1% high and 13% for 53 coordination numbers. No formation energy or thermal conductivity was compared.", "properties": {"density": {"bar": "met", "least_change_taken_as_resolved": "12%"}, "Young's modulus": {"bar": "missed, with an error in a change of 21% (23% among films), against a bar of 11% and 64% for predicting no change", "least_change_taken_as_resolved": "26%"}, "refractive index": {"bar": "missed, with an error in a change of 4.1% among films, against a bar of 3.5% and 19% for predicting no change", "least_change_taken_as_resolved": "7%"}, "dielectric constant κ": {"bar": "missed, with an error in a change of 37% (45% among films), against a bar of 15% and 90% for predicting no change", "least_change_taken_as_resolved": "57%"}, "Tauc gap": {"bar": "missed, with an error in a change of 23%, against a bar of 9% and 39% for predicting no change", "least_change_taken_as_resolved": "26%"}, "mean bond length": {"bar": "missed, with an error in a change of 2.7% among films, against a bar of 2% and 22% for predicting no change", "least_change_taken_as_resolved": "4%"}, "mean coordination number": {"bar": "missed, with an error in a change of 13% (15% among films), against a bar of 10% and 69% for predicting no change", "least_change_taken_as_resolved": "17%"}}}, "atoms_in_the_cell": {"Nb": 10, "O": 67, "Ti": 21}, "density_g_per_cm3": 4.181, "youngs_modulus_gpa": 113.652, "mean_coordination": 5.774, "mean_bond_length_angstrom": 1.951, "formation_energy_ev_per_atom": -3.128, "static_dielectric_constant": 29.705, "refractive_index": 2.365, "tauc_gap_ev": 4.084, "bulk_modulus_gpa": 91.195, "shear_modulus_gpa": 43.973, "electronic_dielectric_constant": 5.258, "hse06_gap_between_levels_at_gamma_ev": 4.081, "failures": [], "structure_from_the_learned_potential": {"cubic_cell_side_angstrom": 10.623, "positions_angstrom": {"Nb": [[10.391, 7.955, 7.372], [9.469, 0.61, 6.147], [6.903, 5.478, 2.572], [5.991, 10.05, 6.282], [6.023, 5.873, 9.829], [5.344, 2.618, 3.105], [6.448, 8.676, 1.904], [0.358, 4.588, 9.902], [9.71, 7.637, 0.824], [6.866, 2.729, 7.324]], "O": [[3.23, 8.62, 8.021], [0.588, 7.256, 5.921], [3.196, 5.6, 1.678], [0.987, 7.55, 1.246], [10.029, 10.487, 4.367], [3.263, 7.837, 2.987], [8.754, 1.991, 4.896], [6.201, 1.473, 6.237], [8.409, 3.529, 8.399], [10.504, 9.809, 6.981], [4.39, 5.679, 5.166], [8.242, 1.124, 7.676], [9.956, 4.793, 5.676], [2.497, 5.753, 7.001], [3.424, 7.795, 10.427], [0.422, 1.039, 1.011], [5.71, 6.991, 2.749], [10.333, 0.413, 9.462], [9.872, 5.898, 0.079], [1.953, 3.603, 5.651], [4.312, 0.187, 6.94], [7.49, 9.417, 3.21], [5.21, 9.197, 4.879], [4.628, 4.341, 10.261], [9.825, 3.923, 3.015], [7.561, 4.119, 6.149], [10.344, 2.096, 7.017], [5.148, 4.646, 2.912], [5.927, 2.007, 9.055], [6.038, 8.907, 7.733], [3.099, 2.21, 10.314], [6.965, 5.102, 0.708], [0.96, 7.545, 8.713], [4.316, 3.037, 4.875], [10.418, 5.134, 8.158], [7.273, 5.709, 8.581], [9.929, 9.445, 1.773], [1.962, 1.114, 5.794], [5.639, 1.901, 1.303], [7.85, 10.218, 5.661], [6.398, 1.163, 3.725], [5.048, 10.255, 9.926], [8.786, 7.041, 7.18], [6.08, 7.68, 10.483], [3.033, 3.251, 7.823], [4.843, 9.498, 2.081], [9.007, 1.207, 2.24], [1.988, 0.703, 8.223], [8.119, 7.23, 1.753], [8.087, 5.695, 3.993], [2.111, 5.284, 9.777], [5.293, 3.895, 7.499], [1.213, 3.801, 1.066], [9.627, 3.243, 0.125], [8.145, 1.324, 10.231], [2.202, 10.007, 0.094], [3.387, 2.949, 2.459], [0.994, 1.898, 3.29], [7.15, 3.516, 3.196], [2.597, 9.268, 5.297], [1.934, 9.86, 2.685], [0.71, 2.768, 9.077], [7.317, 10.009, 0.689], [3.746, 0.829, 3.8], [4.579, 6.514, 8.646], [9.294, 8.755, 10.047], [1.985, 5.695, 4.071]], "Ti": [[2.539, 2.147, 4.277], [8.711, 3.986, 4.441], [0.381, 0.09, 2.789], [9.455, 2.057, 8.975], [10.367, 2.777, 1.753], [2.725, 10.094, 6.927], [4.803, 8.644, 9.215], [1.16, 5.47, 5.584], [8.761, 5.161, 7.308], [4.304, 2.955, 9.127], [2.709, 6.72, 8.594], [9.276, 10.563, 0.327], [3.596, 9.577, 3.842], [3.911, 4.33, 6.195], [3.745, 6.106, 3.377], [1.636, 0.879, 10.087], [2.509, 8.45, 1.218], [1.576, 2.301, 7.201], [8.08, 0.519, 3.667], [6.307, 0.854, 10.605], [3.06, 3.985, 0.989]]}}, "structure_relaxed_by_dft": {"cubic_cell_side_angstrom": 10.609, "positions_angstrom": {"Nb": [[10.363, 7.936, 7.404], [9.448, 0.606, 6.118], [6.894, 5.457, 2.566], [5.982, 10.043, 6.255], [6.007, 5.855, 9.813], [5.306, 2.607, 3.1], [6.415, 8.638, 1.884], [0.349, 4.572, 9.893], [9.705, 7.632, 0.844], [6.86, 2.724, 7.306]], "O": [[3.276, 8.608, 7.99], [0.598, 7.244, 5.963], [3.17, 5.64, 1.687], [1.007, 7.561, 1.255], [10.002, 10.473, 4.344], [3.268, 7.836, 3.01], [8.736, 1.989, 4.88], [6.177, 1.48, 6.212], [8.405, 3.511, 8.372], [10.456, 9.772, 6.977], [4.443, 5.694, 5.16], [8.214, 1.114, 7.656], [9.941, 4.781, 5.687], [2.523, 5.722, 7.015], [3.406, 7.748, 10.371], [0.426, 1.011, 1.013], [5.692, 6.971, 2.747], [10.323, 0.416, 9.452], [9.88, 5.894, 0.103], [1.911, 3.592, 5.663], [4.308, 0.2, 6.928], [7.452, 9.383, 3.205], [5.212, 9.185, 4.848], [4.612, 4.347, 10.267], [9.817, 3.877, 3.022], [7.538, 4.135, 6.136], [10.307, 2.076, 7.011], [5.117, 4.627, 2.884], [5.912, 2.015, 9.035], [6.074, 8.909, 7.718], [3.086, 2.202, 10.31], [6.955, 5.076, 0.71], [1.001, 7.566, 8.73], [4.28, 3.059, 4.885], [10.404, 5.196, 8.163], [7.289, 5.693, 8.596], [9.904, 9.434, 1.776], [1.942, 1.107, 5.776], [5.606, 1.925, 1.296], [7.83, 10.208, 5.629], [6.385, 1.164, 3.711], [5.053, 10.252, 9.902], [8.751, 7.04, 7.143], [6.056, 7.675, 10.476], [3.066, 3.188, 7.792], [4.811, 9.48, 2.031], [8.987, 1.205, 2.209], [1.984, 0.691, 8.202], [8.092, 7.222, 1.739], [8.114, 5.695, 3.956], [2.124, 5.255, 9.773], [5.306, 3.928, 7.507], [1.208, 3.788, 1.059], [9.627, 3.229, 0.105], [8.122, 1.32, 10.198], [2.231, 9.98, 0.084], [3.343, 2.969, 2.473], [0.991, 1.875, 3.277], [7.116, 3.526, 3.231], [2.577, 9.262, 5.284], [1.957, 9.848, 2.663], [0.717, 2.782, 9.025], [7.306, 10.008, 0.695], [3.748, 0.854, 3.799], [4.61, 6.508, 8.609], [9.281, 8.723, 10.033], [2.006, 5.688, 4.105]], "Ti": [[2.526, 2.165, 4.281], [8.693, 3.977, 4.451], [0.4, 0.075, 2.782], [9.439, 2.04, 8.946], [10.352, 2.749, 1.754], [2.728, 10.07, 6.924], [4.833, 8.637, 9.167], [1.171, 5.455, 5.619], [8.741, 5.173, 7.304], [4.289, 2.945, 9.135], [2.71, 6.719, 8.65], [9.243, 10.547, 0.324], [3.59, 9.576, 3.845], [3.931, 4.367, 6.216], [3.756, 6.105, 3.398], [1.643, 0.86, 10.072], [2.545, 8.421, 1.222], [1.562, 2.303, 7.179], [8.052, 0.488, 3.634], [6.292, 0.854, 10.593], [3.051, 4.023, 1.0]]}}, "run_times": ["melt and quench on the learned potential PET-MAD-S 1.6 (with VASP's single points, to correct its pressure), 6 runs (98 to 101 atoms): 5,033 to 6,999 s each on 4 vCPUs (AMD EPYC, Intel Xeon).", "r²SCAN+rVV10 relaxation in VASP, 6 runs (98 to 101 atoms): 640 to 1,915 s each on 16 vCPUs (AMD EPYC).", "r²SCAN response to a field in VASP, 4 runs (98 to 101 atoms): 1,493 to 2,691 s each on 16 vCPUs (AMD EPYC, Intel Xeon).", "r²SCAN response to a field in VASP (again, by damped steps, as the Born charges had missed their sum rule) (98 atoms): 2,204 s on 16 vCPUs (Intel Xeon).", "r²SCAN+rVV10 force constants in VASP, 4 runs (98 to 101 atoms): 825 to 1,284 s each on 16 vCPUs (AMD EPYC).", "r²SCAN+rVV10 elastic constants in VASP, 6 runs (98 to 101 atoms): 1,148 to 2,426 s each on 16 vCPUs (AMD EPYC).", "HSE06 levels in VASP, 4 runs (98 to 101 atoms): 238 to 337 s each on 16 vCPUs (AMD EPYC, Intel Xeon).", "r²SCAN optical spectrum in VASP, 4 runs (98 to 101 atoms): 577 to 1,075 s each on 16 vCPUs (AMD EPYC, Intel Xeon)."]}